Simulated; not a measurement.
{"formula": "VP4O12", "space_group": "C2/c", "property": "magnetic ground state among collinear orders", "method": {"name": "r²SCAN+U (U = 1 eV on V)", "program": "dft", "known_error": "On oxides and halides with a U in our tests, it told rightly whether a magnet has a net moment or is an antiferromagnet in 158 of 184, missed measured ordered moments by 0.3 μB on average, and gave an order to 10 of 11 that really have none. Its competing phases and elements may have used any of our builds. Put on one zero, their energies agreed within 0.13 meV per atom in nine of ten, but about one magnetic run in fifty ended in another state."}, "notes": ["The moments are spins alone, and a site's is that within a sphere whose radius is about 0.4 of its atom's shortest bond.", "A U can give moments to a compound with one d electron that really has none, as it does the metal SrVO₃, and VO₂, whose ions really pair."], "caution": "Some of these results are doubtful; see the notes after them.", "structure": {"cell": {"a": 9.253, "b": 13.603, "c": 7.477, "beta": 112.54}, "sites": [["V", "4e", 0, 0.1365, 0.25], ["P", "8f", 0.0509, 0.3373, 0.0918], ["P", "8f", 0.1376, 0.0786, 0.6992], ["O", "4e", 0, 0.391, 0.25], ["O", "4e", 0, 0.8743, 0.25], ["O", "8f", 0.0633, 0.3465, 0.604], ["O", "8f", 0.1073, 0.2341, 0.1791], ["O", "8f", 0.1197, 0.031, 0.1905], ["O", "8f", 0.1441, 0.1259, 0.5212], ["O", "8f", 0.212, 0.3933, 0.1211]], "relaxed_in": "r²SCAN+U (U = 1 eV on V)", "starting_structure": "a calculated one from the Alexandria database"}, "values": {"magnetic_order": "antiferromagnetic", "kind_of_order_is_decided_in_this_method": false, "net_moment_μB_per_formula_unit": 0.0, "site_moments_μB": {"V": [0.82, -0.82]}, "list_of_orders": [{"order": "spins opposed in all of the V–V pairs at 5.27 Å and none at 5.63 Å", "energy_meV_per_magnetic_atom": -0.4}, {"order": "spins opposed in all of the V–V pairs at 5.27 Å and half at 5.63 Å", "energy_meV_per_magnetic_atom": -0.4}, {"order": "the ground state's order (spins opposed in all of the V–V pairs at 5.27 Å and all at 5.63 Å)", "energy_meV_per_magnetic_atom": -0.3}, {"order": "spins opposed in half of the V–V pairs at 5.27 Å and none at 5.63 Å", "energy_meV_per_magnetic_atom": -0.2}, {"order": "parallel spins", "energy_meV_per_magnetic_atom": 0}]}, "ground_state": {"method": "r²SCAN+U", "program": "dft", "energy_above_hull_meV_per_atom": 29}, "notes_on_the_results": {"notes": ["By their coarse meshes of k-points, the list's energies can be several meV off.", "The lowest orders that were compared lie within 1 meV per magnetic atom of each other, so in this method the crystal would order only below about 10 K, if at all, unless other pairs of spins couple more strongly.", "Another structure of this formula, one from the Materials Project in space group Pbcn, lies 10 meV per atom below the crystal.", "The magnetic order is undecided, since the lowest states are too close to rank with confidence. One of them has a net moment of 1.0 μB per formula unit, and the values are for another. Spins are opposed in all of the V–V pairs at 5.27 Å and in all at 5.63 Å. The spins form alternating (001) layers, 3.5 Å apart.", "This is the lowest state found from ten collinear starts. The list's distances and energies, per V, are from rougher runs with fewer k-points, on the structure relaxed from parallel spins. With the full k-points, and relaxed only where that promised a gain, this state lies 0.3 meV per V below parallel spins. Relaxing this order promised next to no gain, so its structure is the one to which the parallel start relaxed. The order that is lowest in the list has no final run to set against this one, so the pattern of the opposed spins is in doubt. The gap depends on the order: in r²SCAN+U and on the same k-points, another state, with a net moment of 1.0 μB per formula unit, has a gap that is 0.15 eV narrower. The list leaves out further states, from −0.1 up.", "The electrons with a U may settle in several states, and this is the lowest that a search found in this cell."]}}